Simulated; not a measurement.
{"formula": "GaAl3N4", "space_group": "P-43m", "property": "dielectric response", "method": {"name": "r²SCAN perturbation theory, at 0 K", "program": "dft", "known_error": "In our tests against measurements, in r²SCAN, electronic permittivities of main-group and closed-shell compounds were typically 4% too high (65 crystals), and static ones under 20 were 4% off (85, mostly measured at room temperature)."}, "notes": ["The indices and the reflectance, at normal incidence, hold well below the gap and above the vibrations, and the polarisability is by Clausius and Mossotti's relation.", "Tensors have x along a and y in the plane of a and b, and a Born tensor is that of the atom at its site's listed position, with a row for each direction of the field.", "The listed frequencies are harmonic, at Γ and transverse, with each degenerate set given once. Stability away from Γ wasn't calculated.", "The static permittivity is for a cell that keeps its shape, so it leaves out any part from a piezoelectric strain.", "The remaining notes are on the crystal's structure and ground state.", "The gap in r²SCAN is typically 20 to 30% too narrow, by our tests."], "caution": "Some of these results are doubtful; see the notes after them.", "structure": {"cell": {"a": 4.401}, "sites": [["Ga", "1a", 0, 0, 0], ["Al", "3c", 0, 0.5, 0.5], ["N", "4e", 0.2555, 0.2555, 0.2555]], "relaxed_in": "r²SCAN", "starting_structure": "a calculated one from the Open Quantum Materials Database"}, "values": {"static_permittivity": 8.42, "electronic_permittivity": 4.53, "ionic_permittivity": 3.89, "refractive_index": 2.13, "principal_refractive_indices": [2.127, 2.127, 2.127], "birefringence": 0.0, "reflectance_below_the_gap": 0.13, "electronic_polarisability_Å3_per_formula_unit": 11.0, "static_permittivity_tensor": [[8.42, 0, 0], [0, 8.42, 0], [0, 0, 8.42]], "electronic_permittivity_tensor": [[4.53, 0, 0], [0, 4.53, 0], [0, 0, 4.53]], "born_charges_e": [{"site": "Ga", "mean": 2.54}, {"site": "Al", "mean": 2.57, "tensor": [[2.43, 0, 0], [0, 2.64, 0], [0, 0, 2.64]]}, {"site": "N", "mean": -2.56, "tensor": [[-2.56, -0.06, -0.06], [-0.06, -2.56, -0.06], [-0.06, -0.06, -2.56]]}], "infrared_active_frequencies_cm-1": [254, 535, 623, 671], "permittivity_that_each_adds": [0.1, 0.26, 1.74, 1.79], "other_optical_frequencies_cm-1": [346, 668, 708, 724], "highest_polar_longitudinal_frequency_cm-1": 874}, "ground_state": {"method": "r²SCAN", "program": "dft", "energy_above_hull_meV_per_atom": 20, "magnetic_order": "none"}, "notes_on_the_results": {"notes": ["The k-mesh may be coarse for the vibrations. It wasn't refined further, since a small error in their forces would change the static permittivity by under 4%.", "Of the 3.89 that the ions add to the mean permittivity, 1.79 comes from the vibration at 671 cm⁻¹ (kinetic energy 72% N and 28% Al) and 1.74 from that at 623 cm⁻¹ (64% N and 35% Al). The lowest vibration that adds 0.1 or more is at 535 cm⁻¹ (65% Al, 23% N and 12% Ga), and adds 0.26. The polar vibrations' mean frequency, weighted by what each adds and taken over inverse squares, is 636 cm⁻¹. That leaves out those under 535 cm⁻¹, which together add only 0.10.", "The lowest optical vibration's kinetic energy is 53% Ga, 33% Al and 14% N, and the highest one's 100% N.", "The remaining notes are on the crystal's structure and ground state.", "Another structure of this formula, one from Alexandria in space group Pmn2_1, lies 18 meV per atom below the crystal."]}, "run_times": {"this_property": ["r²SCAN DFPT Γ-point phonons, permittivity and Born charges with their ground state (8 atoms, 5×5×5 k-mesh, further k-points of its own for the field's response): 20 s on 4 vCPUs (AMD EPYC)."]}}